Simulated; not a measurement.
{"formula": "Li2YNpF8", "space_group": "I-4", "property": "relaxed structure and formation energy", "method": {"name": "r²SCAN+U (U = 1 eV on Np)", "program": "dft", "known_error": "On 18 oxides and halides of Np and Pu in our tests, each left out of the fit of its elements' energies, it missed measured formation enthalpies by 0.04 eV per atom on average, but, partly against estimated enthalpies, it put some halides 0.05 to 0.27 too low."}, "notes": ["A learned potential took the relaxation's first steps, and DFT finished it. No distortion of lower symmetry was looked for, except any that an order of spins or orbitals brings, so the crystal may be unstable against one.", "The values with spin–orbit coupling rest on a further run, with no atom moved and the spins started along c. All the others leave it out.", "The hull is built from a list of measured and predicted phases of these elements, in the same method. Most of those were relaxed by a learned potential and then loosely by DFT, which in a few left the potential's cell as it was.", "The energies of the metals with a U, and of O₂, F₂ and Cl₂, each have a shift that is fitted to measured formation enthalpies.", "In our tests on halides, partly against estimated enthalpies, the method favoured trivalent Np too much, by up to 0.25 eV per atom, which bears on the energy above the hull.", "A label such as Li1 counts that element's sites, in the structure's order.", "The formation energy is relative to bcc Li, hcp Y (ferromagnetic in r²SCAN, unlike the real metal; the moments lower that metal by about 40 meV per Y atom), Np's fitted energy and F₂'s fitted energy.", "Our list of phases has no other structure of this formula, so none was compared.", "The moments on neptunium are the spins alone, without the orbital moment, which opposes the spin and is usually as large or larger. The real moments on neptunium, and their order, may be quite different, or they may vanish.", "Neptunium has no stable isotope, so this crystal is radioactive.", "The formation energy isn't corrected for spin–orbit coupling.", "In our tests on NpO₂ and PuO₂, the gap in r²SCAN+U was 0.9 to 1.4 eV too narrow (against the measured gaps in McCleskey et al., J. Appl. Phys. 113, 013515, 2013).", "With spin–orbit coupling a gap in r²SCAN+U is usually too narrow, so it needn't be nearer the real one than the gap without.", "r²SCAN+U can choose the wrong magnetic order, or give one to a crystal that really has none."], "caution": "Some of these results are doubtful; see the notes after them.", "values": {"formation_energy_eV_per_atom": -3.938, "energy_above_hull_meV_per_atom": 31, "band_gap_eV": 2.99, "gap_is_direct": false, "least_direct_gap_eV": 3.0, "density_g_per_cm3": 5.36, "volume_Å3_per_atom": 12.69, "magnetic_order": "ferromagnetic", "kind_of_order_is_decided_in_this_method": false, "net_moment_μB_per_formula_unit": 4.0, "band_gap_with_spin_orbit_eV": 2.81, "dimensions_of_bonding": 3, "is_polar": false, "nearest_neighbours_Å": {"Li–F": 1.89, "Y–F": 2.25, "Np–F": 2.38}, "neighbours": {"Li1": "4 F at 1.89 Å [LiF₄ tetrahedron, angles 101 to 127°]", "Li2": "4 F at 1.90 Å [LiF₄ tetrahedron, angles 105 to 120°]", "Y": "8 F (4 at 2.25 and 4 at 2.31 Å) [YF₈ triangular dodecahedron]", "Np": "8 F (4 at 2.38 and 4 at 2.43 Å) [NpF₈ triangular dodecahedron]", "F1": "1 Li at 1.90 Å, 1 Y at 2.31 Å and 1 Np at 2.38 Å", "F2": "1 Li at 1.89 Å, 1 Y at 2.25 Å and 1 Np at 2.43 Å"}, "shortest_distances_of_other_pairs_Å": {"Li–Y": 3.7, "Li–Np": 3.7, "Li–Li": 3.82, "Y–Np": 3.82}, "lowest_mixture_of_other_formulas": [{"formula": "LiYF4", "space_group": "I4_1/a", "share_of_atoms": 0.5, "formation_energy_eV_per_atom": -4.072, "structure_is_from": "the Materials Project"}, {"formula": "NpF3", "space_group": "P6_3cm", "share_of_atoms": 0.333, "formation_energy_eV_per_atom": -4.209, "structure_is_by_analogy": true}, {"formula": "LiF", "space_group": "Fm-3m", "share_of_atoms": 0.167, "formation_energy_eV_per_atom": -3.182, "structure_is_from": "the Materials Project"}], "energy_above_that_mixture_meV_per_atom": 31}, "structure": {"cell": {"a": 5.23, "c": 11.136}, "sites": [["Li", "2a", 0, 0, 0], ["Li", "2c", 0, 0.5, 0.25], ["Y", "2b", 0, 0, 0.5], ["Np", "2d", 0, 0.5, 0.75], ["F", "8g", 0.1485, 0.2233, 0.3353], ["F", "8g", 0.1691, 0.7232, 0.9243]], "relaxed_in": "r²SCAN+U (U = 1 eV on Np)", "before_relaxation": {"source": "a calculated one from the Alexandria database", "space_group": "I-4", "cell": {"a": 5.309, "c": 11.208}, "sites": [["Li", "2a", 0, 0, 0], ["Li", "2c", 0, 0.5, 0.25], ["Y", "2b", 0, 0, 0.5], ["Np", "2d", 0, 0.5, 0.75], ["F", "8g", 0.1548, 0.2218, 0.3359], ["F", "8g", 0.1722, 0.7224, 0.9223]]}}, "notes_on_the_results": {"notes": ["The lowest orders that were compared lie within 1 meV per magnetic atom of each other, so in this method the crystal would order only below about 10 K, if at all, unless other pairs of spins couple more strongly.", "Through its 4 F, each Li shares corners with 4 Y and 4 Np. Through its 8 F, Y shares edges with 4 Np, and corners with 8 Li. Through its 8 F, Np shares edges with 4 Y, and corners with 8 Li.", "The magnetic order is undecided, since the lowest states are too close to rank with confidence.", "An order of the f orbitals strains the crystal by up to 0.8% and shifts atoms by up to 0.04 Å, which is averaged out in the structure that is given.", "Occupations of the f shells' natural orbitals, out of 1 for each spin, with U = 1 eV on Np: Np, majority 1.00 × 2, 0.99 × 2, 0.03, 0.02 × 2 and minority 0.03, 0.02 × 5, 0.01. These 5f orbitals are found without spin–orbit coupling, which would mix them, so the real states are combinations of them.", "The electrons with a U may settle in several states, and this is the lowest that a search found in this cell. The orbitals with a U have less symmetry than the starting structure, and the atoms were free to follow.", "The band gap is indirect, from the zone-boundary point k = (0, 0, 1) to the zone-boundary point k = (0.5, 0.5, 0). Both edges of the gap belong to the majority spin. The least direct gap within one spin lies at the zone-boundary point k = (0.5, 0.5, 0). Here k is in the reciprocal axes of the conventional cell."]}, "run_times": {"relaxation_and_ground_state": ["The learned potential PET-OMat, first guess at the structure, which DFT may not use (12 atoms): 7 s on 4 vCPUs (AMD EPYC).", "r²SCAN+U single point, 11 runs (spin-polarised): from 24 s (12 atoms, 32 k-points, light settings) to 2.0 min (12 atoms, 60 k-points) on 4 vCPUs (Intel Xeon), summing to 10 min.", "r²SCAN+U single point, 5 runs (24 atoms, spin-polarised): from 11 s (30 k-points, light settings) to 2.8 min (128 k-points) on 16 vCPUs, summing to 4.2 min.", "r²SCAN+U search for the lowest filling of the orbitals, 3 runs (12 atoms, 16 k-points, spin-polarised, light settings): 16 to 52 s each on 4 vCPUs (Intel Xeon), summing to 96 s.", "r²SCAN+U relaxation, 5 runs (12 atoms, spin-polarised): from 68 s (245 k-points, 2 steps) to 2.3 min (75 k-points, 10 steps) on 16 vCPUs (Intel Xeon), summing to 7.7 min.", "r²SCAN+U single point with band energies, 2 runs (12 atoms, 256 k-points, spin-polarised): 49 s (bands at 22 k-points) and 90 s (bands at 123 k-points) on 16 vCPUs (Intel Xeon).", "r²SCAN+U single point with band energies (12 atoms, 36 k-points, bands at 14 k-points, spin-polarised): 51 s on 4 vCPUs (Intel Xeon).", "r²SCAN+U+SOC single point with band energies, 2 runs (12 atoms, 36 k-points): 66 s (bands at 14 k-points) and 3.8 min (with a search for the band edges over many further k-points) on 16 vCPUs (Intel Xeon).", "Together these used 5.9 vCPU-hours."]}}